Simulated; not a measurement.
{"formula": "Rb3Pb2Br2Cl5", "space_group": "I4/mmm", "property": "relaxed structure and formation energy", "method": {"name": "r²SCAN+rVV10", "program": "dft"}, "notes": ["A learned potential took the relaxation's first steps, and DFT finished it. No distortion of lower symmetry was looked for, except any that an order of spins or orbitals brings, so the crystal may be unstable against one.", "The values with spin–orbit coupling rest on a further run, with no atom moved. All the others leave it out. In our tests on four compounds of Pb, formation energies lay 0.12 eV per atom below measured enthalpies on average without the coupling, and 0.03 below with it.", "The hull is built from a list of measured and predicted phases of these elements, in the same method. Most of those were relaxed by a learned potential and then loosely by DFT, which in a few left the potential's cell as it was.", "Without spin–orbit coupling, which lowers free atoms of Tl, Pb, Bi and Po, the cohesive energy is too high.", "A label such as Rb1 counts that element's sites, in the structure's order.", "The formation energy is relative to bcc Rb, fcc Pb, solid Br₂ and Cl₂ molecules.", "Our list of phases has no other structure of this formula, so none was compared.", "Without spin–orbit coupling, the gap in r²SCAN+rVV10 of a halide of Tl or Pb is typically about 10% too narrow.", "With spin–orbit coupling a gap in r²SCAN+rVV10 is usually too narrow, so it needn't be nearer the real one than the gap without."], "values": {"formation_energy_eV_per_atom": -1.733, "energy_above_hull_meV_per_atom": 65, "cohesive_energy_eV_per_atom": 3.25, "band_gap_eV": 2.69, "gap_is_direct": true, "least_direct_gap_eV": 2.69, "density_g_per_cm3": 3.82, "volume_Å3_per_atom": 36.55, "magnetic_order": "none", "formation_energy_with_spin_orbit_eV_per_atom": -1.684, "band_gap_with_spin_orbit_eV": 1.68, "least_direct_gap_with_spin_orbit_eV": 1.68, "dimensions_of_bonding": 3, "is_polar": false, "nearest_neighbours_Å": {"Pb–Cl": 2.8, "Pb–Br": 2.94, "Rb–Br": 3.34, "Rb–Cl": 3.61}, "neighbours": {"Rb1": "12 Cl (8 at 3.86 and 4 at 3.95 Å) [RbCl₁₂ cuboctahedron]", "Rb2": "5 Br (1 at 3.34 and 4 at 4.04 Å) and 4 Cl at 3.61 Å", "Pb": "5 Cl (4 at 2.80 and 1 at 2.84 Å) and 1 Br at 2.94 Å [PbCl₅Br octahedron, angles 86 to 94°]", "Br": "1 Pb at 2.94 Å and 5 Rb (1 at 3.34 and 4 at 4.04 Å)", "Cl1": "2 Pb at 2.84 Å (180° apart) and 4 Rb at 3.95 Å", "Cl2": "2 Pb at 2.80 Å (173° apart) and 4 Rb (2 at 3.61 and 2 at 3.86 Å)"}, "lowest_mixture_of_other_formulas": [{"formula": "Rb3PbCl5", "space_group": "Pnma", "share_of_atoms": 0.6, "formation_energy_eV_per_atom": -2.031, "structure_is_from": "the Materials Project"}, {"formula": "RbPb2Br5", "space_group": "I4/mcm", "share_of_atoms": 0.267, "formation_energy_eV_per_atom": -1.324, "structure_is_from": "the Materials Project"}, {"formula": "RbPb2Cl5", "space_group": "P2_1/c", "share_of_atoms": 0.133, "formation_energy_eV_per_atom": -1.698, "structure_is_by_analogy": true}], "energy_above_that_mixture_meV_per_atom": 65}, "structure": {"cell": {"a": 5.586, "c": 28.112}, "sites": [["Rb", "2a", 0, 0, 0], ["Rb", "4e", 0, 0, 0.1757], ["Pb", "4e", 0, 0, 0.3991], ["Br", "4e", 0, 0, 0.2946], ["Cl", "2b", 0, 0, 0.5], ["Cl", "8g", 0, 0.5, 0.0946]], "relaxed_in": "r²SCAN+rVV10", "before_relaxation": {"source": "a calculated one from the Alexandria database", "space_group": "I4/mmm", "cell": {"a": 5.697, "c": 28.783}, "sites": [["Rb", "2a", 0, 0, 0], ["Rb", "4e", 0, 0, 0.1781], ["Pb", "4e", 0, 0, 0.3995], ["Br", "4e", 0, 0, 0.2965], ["Cl", "2b", 0, 0, 0.5], ["Cl", "8g", 0, 0.5, 0.097]]}}, "notes_on_the_results": {"notes": ["Through its 1 Br and 5 Cl, Pb shares corners with 5 Pb (Pb–Cl–Pb 173 to 180°). That count leaves out Rb.", "No moments survive from a start with parallel spins.", "The band gap is direct, at the zone-boundary point k = (0.5, 0.5, 0). Here k is in the reciprocal axes of the conventional cell."], "on_the_method": {"known_error": "On compounds with a large volume per atom in our tests, it missed measured formation enthalpies by 0.06 eV per atom and volumes by 1.7% on average. Its competing phases and elements may have used any of our builds. Put on one zero, their energies agreed within 0.13 meV per atom in nine of ten, but about one magnetic run in fifty ended in another state."}}, "run_times": {"relaxation_and_ground_state": ["The learned potential PET-MAD, first guess at the structure, which DFT may not use (12 atoms): 9 s on 4 vCPUs (AMD EPYC).", "r²SCAN+rVV10 single point, 2 runs (12 atoms, 25 k-points): 9 s (spin-polarised) and 9 s on 4 vCPUs (Intel Xeon).", "r²SCAN+rVV10 relaxation (12 atoms, 25 k-points, 9 steps): 24 s on 4 vCPUs (Intel Xeon).", "r²SCAN+rVV10 relaxation (12 atoms, 100 k-points, 2 steps): 9 s on 16 vCPUs (Intel Xeon).", "r²SCAN+rVV10 single point with band energies (12 atoms, 25 k-points, bands at 29 k-points): 7 s on 16 vCPUs (Intel Xeon).", "r²SCAN+rVV10 single point with band energies (12 atoms, 25 k-points, bands at 7 k-points): 8 s on 4 vCPUs (Intel Xeon).", "r²SCAN+rVV10+SOC single point with band energies, 2 runs (12 atoms, 25 k-points): 5 s (with a search for the band edges over many further k-points) and 10 s (bands at 6 k-points) on 16 vCPUs.", "Together these used 12 vCPU-minutes."]}}